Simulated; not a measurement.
{"formula": "Sr2MgIrO6", "space_group": "I4/m", "property": "phonon spectrum", "method": {"name": "harmonic phonons by finite displacements in r²SCAN", "program": "The DFT code for the forces and phonopy 4.13 for the interpolation, with our own scripts for the force constants and sums", "known_error": "In our tests of r²SCAN on magnetic insulators, mostly with a U, the highest optical frequency at Γ, without any longitudinal shift, was typically 1% from the measured one and at worst 35% (17 crystals), and the entropy, which lacks the spins' part, up to 22% too low (4)."}, "notes": ["The force constants are from frozen waves at 8 distinct wavevectors, on a superlattice that is at least 11 Å across.", "Its magnetic state has less symmetry than its space group, as has any distortion that comes with it, which can split modes, and where it makes two kinds of one named point, the softer is listed.", "The LO–TO splitting is from Born charges and ε∞ found by perturbation theory with PBEsol+U, on the crystal as relaxed in PBEsol+U, with a U of 2.5 eV on Ir, so the longitudinal modes and the highest frequency are less sure than the rest.", "The sums over the modes are given whether or not the crystal survives to each temperature, and leave out anharmonicity, thermal expansion and the spins' part.", "An instability between the calculated wavevectors could be missed, as could a weak one to a uniform strain.", "The Debye temperature is that of a Debye spectrum with the same mean frequency, and can lie far from the usual one, which rests on the sound waves.", "The dispersion's lines are in the reciprocal axes of the conventional cell, and run from Γ up to the wave that doubles the primitive cell. A point with * is interpolated, which is least sure for the lowest branches, and can make a real mode imaginary. At ζ = 0 the longitudinal modes have their shift for that direction. The moments make some equivalent directions unlike. Each line is only one of those, and its indices don't say which.", "Wavevectors q are in the reciprocal axes of the conventional cell.", "The values leave out spin–orbit coupling.", "The remaining notes are on the crystal's structure and ground state.", "The magnetic orders were compared without spin–orbit coupling, which is strong on Ir, and can change which is lowest.", "r²SCAN can choose the wrong magnetic order, or give one to a crystal that really has none."], "caution": "The crystal's structure or ground state is in some doubt; see the notes after the results.", "structure": {"cell": {"a": 5.554, "c": 7.935}, "sites": [["Sr", "4d", 0, 0.5, 0.25], ["Mg", "2a", 0, 0, 0], ["Ir", "2b", 0, 0, 0.5], ["O", "4e", 0, 0, 0.2575], ["O", "8h", 0.2241, 0.2913, 0]], "relaxed_in": "r²SCAN", "starting_structure": "a calculated one from the Open Quantum Materials Database"}, "values": {"has_imaginary_modes": false, "highest_frequency_cm-1": 791, "optical_frequencies_at_gamma_cm-1": [36, 36, 130, 130, 137, 137, 143, 147, 153, 276, 276, 303, 325, 325, 333, 364, 366, 366, 401, 401, 404, 592, 599, 654, 654, 658, 790], "frequencies_at_zone_boundary_cm-1": {"q = (1/2, 1/2, 0)": [35, 87, 104, 107, 110, 132, 134, 137, 148, 157, 239, 244, 282, 300, 308, 316, 329, 332, 346, 347, 398, 401, 434, 439, 608, 657, 658, 671, 719, 760], "q = (1/2, 0, 1/2)": [78, 93, 95, 109, 112, 116, 140, 151, 161, 167, 172, 201, 259, 302, 320, 327, 332, 341, 360, 376, 377, 380, 430, 443, 599, 601, 649, 659, 760, 775], "q = (0, 0, 1)": [93, 93, 97, 97, 101, 103, 131, 131, 146, 200, 236, 236, 272, 272, 313, 325, 330, 330, 348, 348, 392, 392, 433, 445, 603, 654, 654, 671, 712, 754]}, "dispersion_cm-1": {"(ζ, 0, 0)": {"ζ = 0": [0, 0, 0, 36, 37, 130, 137, 137, 143, 147, 153, 153, 276, 278, 303, 325, 333, 359, 364, 366, 401, 401, 404, 411, 592, 599, 654, 658, 715, 790], "ζ = 1/2*": [80, 81, 106, 112, 116, 119, 130, 143, 155, 166, 171, 203, 272, 307, 312, 335, 335, 342, 354, 358, 383, 389, 435, 438, 600, 612, 649, 658, 745, 780], "ζ = 1": [93, 93, 97, 97, 101, 103, 131, 131, 146, 200, 236, 236, 272, 272, 313, 325, 330, 330, 348, 348, 392, 392, 433, 445, 603, 654, 654, 671, 712, 754]}, "(ζ, ζ, 0)": {"ζ = 0": [0, 0, 0, 36, 37, 130, 137, 137, 143, 147, 153, 153, 276, 278, 303, 325, 333, 359, 364, 366, 401, 401, 404, 411, 592, 599, 654, 658, 715, 790], "ζ = 1/4*": [26, 70, 79, 111, 115, 122, 123, 139, 145, 157, 163, 200, 286, 295, 307, 318, 332, 333, 352, 354, 404, 406, 418, 426, 603, 617, 653, 657, 724, 787], "ζ = 1/2": [35, 87, 104, 107, 110, 132, 134, 137, 148, 157, 239, 244, 282, 300, 308, 316, 329, 332, 346, 347, 398, 401, 434, 439, 608, 657, 658, 671, 719, 760]}, "(0, 0, ζ)": {"ζ = 0": [0, 0, 0, 36, 37, 130, 130, 137, 137, 143, 153, 164, 276, 276, 303, 325, 325, 360, 366, 366, 401, 401, 404, 412, 592, 599, 654, 654, 705, 790], "ζ = 1/2*": [63, 65, 100, 107, 110, 123, 131, 133, 146, 159, 159, 189, 281, 281, 314, 322, 326, 326, 358, 358, 400, 400, 420, 430, 597, 625, 654, 654, 714, 779], "ζ = 1": [93, 93, 97, 97, 101, 103, 131, 131, 146, 200, 236, 236, 272, 272, 313, 325, 330, 330, 348, 348, 392, 392, 433, 445, 603, 654, 654, 671, 712, 754]}}, "density_of_states": {"bin_width_cm-1": 40, "percent_of_modes": [0, 3, 15, 14, 5, 3, 3, 8, 14, 8, 6, 2, 0, 0, 1, 5, 7, 0, 4, 3]}, "mean_frequency_cm-1": 329, "mean_frequency_by_element_cm-1": {"Sr": 124, "Mg": 339, "Ir": 209, "O": 415}, "debye_temperature_of_the_mean_frequency_K": 631, "widest_gap_cm-1": 146, "branch_groups": [{"branches": 12, "range_cm-1": [0, 244], "kinetic_energy_percent": {"Sr": 49, "O": 31, "Ir": 19}}, {"branches": 12, "range_cm-1": [258, 446], "kinetic_energy_percent": {"O": 71, "Mg": 23}}, {"branches": 4, "range_cm-1": [592, 671], "kinetic_energy_percent": {"O": 95}}, {"branches": 2, "range_cm-1": [705, 791], "kinetic_energy_percent": {"O": 96}}], "zero_point_energy_meV_per_atom": 61.1, "vibrational_free_energy_meV_per_atom": {"50 K": 61, "100 K": 59, "200 K": 48, "298 K": 29, "600 K": -66, "1000 K": -247}, "vibrational_entropy_J_per_K_mol_atoms": {"50 K": 1.7, "100 K": 6.0, "200 K": 14.8, "298 K": 22.0, "600 K": 37.2, "1000 K": 49.4}, "isochoric_heat_capacity_J_per_K_mol_atoms": {"50 K": 3.8, "100 K": 9.2, "200 K": 16.2, "298 K": 19.7, "600 K": 23.3, "1000 K": 24.3}, "isochoric_specific_heat_at_298_K_J_per_g_K": 0.404, "mean_on_site_force_constant_N_per_m": {"Sr": 92, "Mg": 172, "Ir": 790, "O": 201}, "rms_displacement_along_one_axis_at_298_K_Å": {"Sr": 0.087, "Mg": 0.068, "Ir": 0.053, "O": 0.098}, "rms_displacement_along_one_axis_at_0_K_Å": {"Sr": 0.042, "Mg": 0.047, "Ir": 0.025, "O": 0.06}, "rms_displacement_by_axis_at_298_K_Å": {"Sr": {"c": 0.088, "perpendicular to c": 0.086}, "Mg": {"c": 0.069, "perpendicular to c": 0.068}, "Ir": {"c": 0.054, "perpendicular to c": 0.053}, "O": {"c": 0.102, "perpendicular to c": 0.096}}}, "ground_state": {"method": "r²SCAN", "program": "dft", "energy_above_hull_meV_per_atom": 0, "magnetic_order": "antiferromagnetic", "kind_of_order_is_decided_in_this_method": false}, "notes_on_the_results": {"notes": ["The optical frequencies at Γ are without the shift of the longitudinal modes, which takes none above the highest.", "The zone's boundary is listed only where a wave doubles the cell. The softest mode there has 72% of its kinetic energy on O and 28% on Sr. O moves furthest.", "The forces are those of its calculated antiferromagnetic order at 0 K.", "The remaining notes are on the crystal's structure and ground state.", "The crystal's relaxation began in space group R-3 with 10 atoms in the primitive cell, and didn't keep that symmetry, though it ended within 0.03 Å of some that it had lacked.", "The magnetic order is undecided, since the states that were compared may fill their orbitals differently.", "Without a U, the gap in r²SCAN of a compound with moments on an open d shell can be several times too narrow."]}, "run_times": {"this_property": ["r²SCAN single point, 151 runs (spin-polarised): from 22 s (20 atoms, 240 k-points) to 92 s (40 atoms, 120 k-points) on 16 vCPUs (AMD EPYC), summing to 2.3 h.", "PBEsol+U single point, 12 runs (20 atoms, spin-polarised): from 10 s (24 k-points, light settings) to 23 s (36 k-points) on 4 vCPUs (AMD EPYC), summing to 3.2 min.", "PBEsol+U single point (20 atoms, 192 k-points, spin-polarised): 22 s on 16 vCPUs (AMD EPYC).", "PBEsol+U search for the lowest filling of the orbitals, 2 runs (20 atoms, 12 k-points, spin-polarised, light settings): 6 to 7 s each on 4 vCPUs (AMD EPYC).", "PBEsol+U relaxation, 2 runs (20 atoms, spin-polarised): 20 s (150 k-points, 2 steps) and 46 s (72 k-points, 11 steps) on 16 vCPUs (AMD EPYC).", "PBEsol+U single point with band energies, 2 runs (20 atoms, 150 k-points, spin-polarised): 18 s (bands at 67 k-points) and 34 s (bands at 275 k-points) on 16 vCPUs (AMD EPYC).", "PBEsol+U DFPT permittivity and Born charges with their ground state (20 atoms, 150 k-points, further k-points of its own for the field's response, spin-polarised): 2.2 min on 16 vCPUs (AMD EPYC).", "phonopy, phonon spectrum and thermal properties from given force constants (10 atoms): 4 s on 4 vCPUs (Intel Xeon).", "phonopy, phonon density of states from given force constants (10 atoms): 2 s on 4 vCPUs (Intel Xeon).", "phonopy, phonon dispersion from given force constants (10 atoms): 1 s on 4 vCPUs (Intel Xeon).", "Together these used 38 vCPU-hours."]}}